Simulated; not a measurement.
{"formula": "NpCl4", "space_group": "I4_1/amd", "property": "Bader charges", "method": {"name": "r²SCAN+U (U = 1 eV on Np), with Bader's analysis of the density", "program": "our DFT code", "known_error": "In our tests on over 100 crystals, our DFT code's and VASP's mean charges of an element differed by 0.01 e in the median, and by about 0.3 e at most, in perchlorates, where our DFT code's match a calculation with all the electrons."}, "notes": ["A Bader charge is not an oxidation state: in a salt it's usually smaller, and in an alloy it also counts how the atoms share the space.", "Our own script averages the atoms' charges, and gives any maximum of the density on a bond between two like atoms of a non-metal or metalloid to those atoms.", "The values leave out spin–orbit coupling.", "The remaining notes are on the crystal's structure and ground state.", "A real form can lie above another if it is made at high pressure or temperature. DFT can also misrank two forms, as r²SCAN puts rutile above anatase, and hcp Co above bcc.", "The ground state's moments on neptunium are the spins alone, without the orbital moments that spin–orbit coupling brings. The real moments on neptunium, and their order, may be quite different, or they may vanish.", "r²SCAN+U can choose the wrong magnetic order, or give one to a crystal that really has none."], "caution": "The crystal's structure or ground state is in some doubt; see the notes after the results.", "structure": {"origin_choice": 2, "cell": {"a": 8.326, "c": 7.612}, "sites": [["Np", "4a", 0, 0.75, 0.125], ["Cl", "16h", 0, 0.0623, 0.1934]], "relaxed_in": "r²SCAN+U (U = 1 eV on Np)", "starting_structure": "a measured one from the Crystallography Open Database"}, "values": {"mean_charges_e": {"Np": 2.39, "Cl": -0.6}, "mean_basin_volumes_Å3": {"Np": 17.8, "Cl": 28.5}}, "ground_state": {"method": "r²SCAN+U", "program": "our DFT code", "energy_above_hull_meV_per_atom": 7, "magnetic_order": "ferromagnetic"}, "notes_on_the_results": {"notes": ["The remaining notes are on the crystal's structure and ground state.", "The crystal lies 7 meV per atom above another structure of this formula, one built by analogy with a form of UBr₄, in space group C2/m.", "An order of the f orbitals strains the crystal by up to 0.3% and shifts atoms by up to 0.06 Å, which is averaged out in the structure that is given."]}, "run_times": {"this_property": ["Our DFT code, r²SCAN+U single point with Bader charges (10 atoms, 256 k-points, spin-polarised): 50 s on 16 vCPUs (AMD EPYC)."]}}